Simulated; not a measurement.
{"formula": "CdNi(TeO3)2", "space_group": "P1", "property": "Bader charges", "method": {"name": "r²SCAN+U (U = 2.4 eV on Ni), with Bader's analysis of the density", "program": "our DFT code", "known_error": "In our tests on over 100 crystals, our DFT code's and VASP's mean charges of an element differed by 0.01 e in the median, and by about 0.3 e at most, in perchlorates, where our DFT code's match a calculation with all the electrons."}, "notes": ["A Bader charge is not an oxidation state: in a salt it's usually smaller, and in an alloy it also counts how the atoms share the space.", "Our own script averages the atoms' charges, and gives any maximum of the density on a bond between two like atoms of a non-metal or metalloid to those atoms.", "The values leave out spin–orbit coupling.", "The remaining notes are on the crystal's structure and ground state.", "In our tests on oxides of divalent Mn or Ni, the gap in r²SCAN with a U was mostly too narrow, by up to 1.8 eV.", "r²SCAN+U can choose the wrong magnetic order, or give one to a crystal that really has none."], "structure": {"cell": {"a": 5.268, "b": 5.612, "c": 5.929, "alpha": 118.39, "beta": 91.36, "gamma": 112.64}, "sites": [["Cd", "1a", 0, 0, 0], ["Ni", "1a", 0.5722, 0.1037, 0.5757], ["Te", "1a", 0.2328, 0.4571, 0.6608], ["Te", "1a", 0.7145, 0.4746, 0.1948], ["O", "1a", 0.2225, 0.0902, 0.3931], ["O", "1a", 0.4296, 0.1011, 0.9095], ["O", "1a", 0.4712, 0.6315, 0.3813], ["O", "1a", 0.6136, 0.5568, 0.8341], ["O", "1a", 0.7909, 0.2498, 0.3393], ["O", "1a", 0.9647, 0.2389, 0.7982]], "relaxed_in": "r²SCAN+U (U = 2.4 eV on Ni)", "starting_structure": "a calculated one from the Alexandria database"}, "values": {"mean_charges_e": {"Cd": 1.33, "Ni": 1.36, "Te": 2.35, "O": -1.23}, "mean_basin_volumes_Å3": {"Cd": 15.3, "Ni": 9.6, "Te": 16.5, "O": 13.3}}, "ground_state": {"method": "r²SCAN+U", "program": "our DFT code", "energy_above_hull_meV_per_atom": 96, "magnetic_order": "antiferromagnetic"}, "run_times": {"this_property": ["Our DFT code, r²SCAN+U single point with Bader charges (20 atoms, 168 k-points, spin-polarised): 3.3 min on 16 vCPUs (Intel Xeon)."]}}